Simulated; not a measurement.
{"formula": "Y2ZnO4", "space_group": "C2/m", "property": "point defect", "of": {"defect": "Cl on O's site", "site": ["O", "4i", 0.298, 0, 0.9326]}, "method": {"name": "HSE06 supercell at one k-point, with the atoms held where r²SCAN left them after a search in PBEsol, and corrected for its size", "program": "VASP 6.6.1, with our DFT code for the band gap and the permittivities, and pydefect 0.10.1 for the correction"}, "notes": ["Only the nearest neighbours are listed, so longer bonds may be left out.", "The remaining notes are on the crystal's structure and ground state.", "The gap in r²SCAN is typically 20 to 30% too narrow, by our tests."], "caution": "Some of these results are doubtful; see the notes after them.", "structure": {"cell": {"a": 13.357, "b": 3.541, "c": 9.724, "beta": 121.08}, "sites": [["Y", "4i", 0.1132, 0, 0.4517], ["Y", "4i", 0.3433, 0, 0.1874], ["Zn", "4i", 0.349, 0, 0.7898], ["O", "4i", 0.0809, 0, 0.6544], ["O", "4i", 0.2548, 0, 0.3677], ["O", "4i", 0.298, 0, 0.9326], ["O", "4i", 0.4546, 0, 0.7211]], "relaxed_in": "r²SCAN", "starting_structure": "a guess, made by putting other elements into another crystal's structure, and relaxing or resizing it with learned potentials"}, "values": {"host_band_gap_eV": 4.63, "stable_charges": [1, -1], "transition_levels": [{"charges": "+1/-1", "above_valence_band_eV": 2.95, "below_conduction_band_eV": 1.68}]}, "ground_state": {"method": "r²SCAN", "program": "our DFT code", "energy_above_hull_meV_per_atom": 63, "magnetic_order": "none"}, "notes_on_the_results": {"notes": ["Charges from +1 to −1 were calculated, in a supercell of 70 atoms whose images lie 9.7 Å apart. There, at one mean-value k-point, away from Γ, VASP relaxed 15 defect structures with PBEsol, and then, with r²SCAN, the best at each charge that the defect held. A relaxation stops, often at its first step in the second functional, once it is predicted to gain under 4 meV more in the first or 8 meV in the second, and that gain is counted. One that runs out of steps may have up to 50 meV left. The size correction (after Kumagai and Oba) uses a static permittivity of 11 to 25 by axis. Of three sites it is on the one that is lowest at a charge of +1, by 0.12 and 1.59 eV in PBEsol. Its other charges were started only there, and on another site its levels may differ. Of the four sites that O has, only three were calculated.", "VASP then ran HSE06 on three of the defect's structures and on the perfect cell, with the atoms held. Those are the states that were stable in r²SCAN or might become so, and the hybrid hasn't tested any other charge. The valence-band top is the perfect cell's highest level, moved by r²SCAN's step from its k-point to the true top, and the gap of 4.6 eV is HSE06's by our DFT code.", "As the Fermi level rises through the gap, the defect's charge goes from +1 to −1. (+1/−1) lies 2.95 eV above the valence-band top and 1.68 eV below the conduction-band bottom. It takes more than one electron at once (negative U), and there the charge 0 lies 0.48 eV higher.", "Counting from the valence-band top, the study from r²SCAN's energies, in the same gap, has (+1/−1) at 2.81 eV.", "At a charge of +1, it has 1 Zn at 2.18 Å and 2 Y at 2.65 to 2.96 Å, where O had 1 Zn at 1.83 Å and 3 Y at 2.23 to 2.40 Å (of which 1 Y is now 3.60 Å away), and lies 1.1 Å off the site. At a charge of −1, it has 1 Zn at 2.45 Å and 3 Y at 2.67 to 3.01 Å, where O had 1 Zn at 1.83 Å and 3 Y at 2.23 to 2.40 Å, and lies 0.6 Å off the site, and one Zn atom has moved 2.0 Å off its site.", "HSE06 often makes so wide a gap too narrow, by a few tenths of an eV or, in the widest, by over 2 eV, so levels may lie further from one edge or both than is given, and one just inside the true gap may be missed."], "on_the_method": {"known_error": "Twenty donors' levels were 0.13 eV from measured ones on average, but the eight deeper than 0.1 eV were 0.3 off and the worst 1.2."}}, "run_times": {"this_property": ["Our DFT code, r²SCAN single point (14 atoms, 54 k-points): 9 s on 4 vCPUs (Intel Xeon).", "Our DFT code, HSE06 single point with band energies (14 atoms, 36 k-points, bands at 2 k-points): 43 s on 16 vCPUs (Intel Xeon).", "Our DFT code, r²SCAN single point with band energies (14 atoms, 108 k-points, bands at 4 k-points): 16 s on 4 vCPUs (Intel Xeon).", "Our DFT code, r²SCAN DFPT Γ-point phonons, permittivity and Born charges with their ground state (14 atoms, 54 k-points, further k-points of its own for the field's response): 34 s on 16 vCPUs (AMD EPYC).", "pydefect, finite-size charge corrections, 15 runs: 1 to 4 s each on 4 vCPUs, summing to 35 s.", "Its runs, timed or not, include those on the perfect crystal, and the semilocal search for the defect's structures."]}}